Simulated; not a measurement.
{"formula": "RbPuF4", "space_group": "Pnma", "property": "electric field gradients and quadrupole couplings", "method": {"name": "r²SCAN+U (U = 1 eV on Pu)", "program": "dft", "known_error": "In our tests on 74 crystals, none a known magnet or with a U, 83 quadrupole couplings lay typically 10% from the measured ones, but small ones can be far off, and in four salts with nearly degenerate d orbitals Fe's Mössbauer splittings were mostly 1.6 to 3 times too large."}, "notes": ["The gradients are for atoms at rest. Vzz is the tensor's principal value of largest size. A coupling is the size of eQVzz/h, for the isotope's tabulated quadrupole moment Q (Stone, IAEA, INDC(NDS)-0833, 2021). A site's number counts its element's sites in the structure's order.", "Spin–orbit coupling is left out, which can move the gradients at and beside Pu. In our tests it moved some heavy elements' by next to nothing, and Bi's in Bi₂Se₃ by over half.", "The gradients are those of the magnetic state, whose order, uneven filling of the orbitals or slight distortion can give a site a gradient or an asymmetry that the structure's symmetry forbids. Where it makes a site's atoms differ, the largest is given. An NQR line leaves out the hyperfine field of that order, which would split it.", "The remaining notes are on the crystal's structure and ground state.", "r²SCAN+U can choose the wrong magnetic order, or give one to a crystal that really has none."], "caution": "Some of these results are doubtful; see the notes after them.", "structure": {"cell": {"a": 6.442, "b": 3.8, "c": 15.958}, "sites": [["Rb", "4c", 0.2249, 0.25, 0.198], ["Pu", "4c", 0.2515, 0.25, 0.9404], ["F", "4c", 0.0983, 0.25, 0.8107], ["F", "4c", 0.1085, 0.25, 0.3712], ["F", "4c", 0.1342, 0.25, 0.5394], ["F", "4c", 0.4886, 0.25, 0.4449]], "relaxed_in": "r²SCAN+U (U = 1 eV on Pu)", "starting_structure": "a calculated one from the Alexandria database"}, "values": {"sites": {"Rb": {"Vzz_1e21_V_per_m2": 3.81, "asymmetry": 0.8, "Vzz_axis": "along b", "isotope": "87Rb", "quadrupole_coupling_size_MHz": 12.3, "highest_NQR_line_MHz": 6.77}, "Pu": {"Vzz_1e21_V_per_m2": null}, "F1": {"Vzz_1e21_V_per_m2": 2.31, "asymmetry": 0.41}, "F2": {"Vzz_1e21_V_per_m2": -3.72, "asymmetry": 0.53}, "F3": {"Vzz_1e21_V_per_m2": -2.0, "asymmetry": 0.23}, "F4": {"Vzz_1e21_V_per_m2": -2.93, "asymmetry": 0.72}}}, "ground_state": {"method": "r²SCAN+U", "program": "dft", "energy_above_hull_meV_per_atom": 0, "magnetic_order": "antiferromagnetic"}, "notes_on_the_results": {"notes": ["In 10²¹ V/m², Vzz comes out as −10.5 (asymmetry 0.19) at Pu. That isn't given as a value, since the f shell may be partly filled, and this calculation can't be relied on for which of its orbitals are filled.", "Where the asymmetry is near 1, Vzz's sign and axis say little.", "The remaining notes are on the crystal's structure and ground state.", "The ground state's moments on plutonium are the spins alone, without the orbital moments that spin–orbit coupling brings. The real moments on plutonium, and their order, may be quite different, or they may vanish.", "The electrons with a U may settle in several states, and this is the lowest that a search found in this cell."]}, "run_times": {"this_property": ["r²SCAN+U single point with electric field gradients (48 atoms, 75 k-points, spin-polarised): 4.8 min on 16 vCPUs (Intel Xeon)."]}}